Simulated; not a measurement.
{"formula": "Ba4Ta2O9", "space_group": "P6_3/m", "property": "point defect", "of": {"defect": "interstitial H"}, "method": {"name": "DD-RSH-CAM supercell at one k-point, with the atoms held where r²SCAN left them after a search in PBEsol, and corrected for its size", "program": "VASP 6.6.1, with our DFT code for the band gap and the permittivities, and pydefect 0.10.1 for the correction", "known_error": "Hydrogen's levels were 0.13 eV from measured ones on average in eight semiconductors, though in wide gaps it came out deep where a shallow state is also seen."}, "notes": ["Charges from +1 to −1 were calculated, in a supercell of 90 atoms whose images lie 10.6 Å apart. There, at one mean-value k-point, away from Γ, VASP relaxed twelve defect structures with PBEsol, and then, with r²SCAN, the best at each charge that the defect held. A relaxation stops, often at its first step in the second functional, once it is predicted to gain under 4 meV more in the first or 8 meV in the second, and that gain is counted. One that runs out of steps may have up to 50 meV left. The size correction (after Kumagai and Oba) uses a static permittivity of 13.6 to 18.7 by axis.", "VASP then ran DD-RSH-CAM on three of the defect's structures and on the perfect cell, with the atoms held. Those are the states that were stable in r²SCAN or might become so, and the hybrid hasn't tested any other charge. The valence-band top is the perfect cell's highest level, moved by r²SCAN's step from its k-point to the true top, and the gap of 7.1 eV is DD-RSH-CAM's by our DFT code. These values leave out spin–orbit coupling, which hardly changes the ground state's gap. DD-RSH-CAM's share of exact exchange falls from 100% at short range to 28% at long range, which is the inverse of the crystal's electronic permittivity, and is half way between at 0.4 Å. Where a band edge is made of d levels whose shell isn't full, DD-RSH-CAM's gap can be far too wide: by 1 to 3 eV in the monoxides from MnO to NiO (Liu et al., 2020, J. Phys.: Condens. Matter 32, 015502). In our tests it is 0.7 eV too wide in TiO₂, whose shell is empty, and in LiCoO₂, whose cobalt has no moment, it is 6.5 eV where HSE06 gives 4.2.", "Only its likeliest places were calculated, so a lower one may have been missed. Only the nearest neighbours are listed, so longer bonds may be left out.", "The remaining notes are on the crystal's structure and ground state.", "In a wide-gap oxide of Ti, V, Nb, Ta, Mo or W, the gap in r²SCAN is typically 0 to 15% below the measured edge of absorption, by our tests."], "structure": {"cell": {"a": 6.095, "c": 16.528}, "sites": [["Ba", "2a", 0, 0, 0.25], ["Ba", "2b", 0, 0, 0], ["Ba", "4f", "1/3", "2/3", 0.1336], ["Ta", "4f", "1/3", "2/3", 0.6596], ["O", "6h", 0.4738, 0.046, 0.25], ["O", "12i", 0.1089, 0.3562, 0.6084]], "relaxed_in": "r²SCAN", "starting_structure": "a calculated one from the Materials Project"}, "values": {"host_band_gap_eV": 7.13, "stable_charges": [1, -1], "transition_levels": [{"charges": "+1/-1", "above_valence_band_eV": 4.79, "below_conduction_band_eV": 2.34}]}, "ground_state": {"method": "r²SCAN", "program": "our DFT code", "energy_above_hull_meV_per_atom": 0, "magnetic_order": "none"}, "notes_on_the_results": {"notes": ["As the Fermi level rises through the gap, the defect's charge goes from +1 to −1. (+1/−1) lies 4.79 eV above the valence-band top and 2.34 eV below the conduction-band bottom. It takes more than one electron at once (negative U), and there the charge 0 lies 0.91 eV higher.", "Counting from the valence-band top, the study from r²SCAN's energies, in HSE06's gap of 5.6 eV, has (+1/−1) at 3.44 eV. That puts (+1/−1) 2.15 eV below HSE06's conduction-band bottom.", "At a charge of +1, it has 1 O at 0.98 Å. At a charge of −1, it has 4 O at 2.67 to 2.90 Å and 4 Ba at 2.70 to 2.80 Å.", "The remaining notes are on the crystal's structure and ground state.", "The crystal's relaxation began in space group P2_1/c with 60 atoms in the primitive cell, and ended within 0.03 Å of the higher symmetry of space group P6_3/m."]}, "run_times": {"this_property": ["Our DFT code, r²SCAN DFPT permittivity and Born charges with their ground state (30 atoms, 32 k-points, further k-points of its own for the field's response): 20 s on 16 vCPUs (AMD EPYC).", "Our DFT code, RPA@r²SCAN dielectric matrix at one q-point with its ground state (30 atoms, 4 k-points, 2,218 empty bands, 100 eV screening cutoff): 2.2 min on 16 vCPUs (AMD EPYC).", "Our DFT code, DD-RSH-CAM single point (30 atoms, 18 k-points): 2.3 min on 16 vCPUs (AMD EPYC).", "Our DFT code, DD-RSH-CAM's screened stand-in single point with band energies (30 atoms, 18 k-points, bands at 1 k-point): 3.5 min on 16 vCPUs (Intel Xeon).", "Our DFT code, HSE06 single point with band energies (30 atoms, 18 k-points, bands at 1 k-point): 2.2 min on 16 vCPUs (AMD EPYC).", "Our DFT code, r²SCAN single point with band energies (30 atoms, 50 k-points, bands at 4 k-points): 20 s on 4 vCPUs (AMD EPYC).", "Our DFT code, r²SCAN DFPT Γ-point phonons, permittivity and Born charges with their ground state (30 atoms, 32 k-points, further k-points of its own for the field's response): 2.1 min on 16 vCPUs (AMD EPYC).", "pydefect, finite-size charge corrections, 14 runs: 2 to 4 s each on 4 vCPUs (AMD EPYC), summing to 47 s.", "Its runs, timed or not, include those on the perfect crystal, and the semilocal search for the defect's structures."]}}